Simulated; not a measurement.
{"material": "amorphous C₅₃H₄₇ at 1.506 g/cm³", "nominal_atomic_percent": {"C": 53.0, "H": 47.0}, "how_its_cells_were_made": "Learned potentials (NEPs) cooled 6 melts of about 149 atoms (starting temperature 3900 to 4000 K) at 8.4 to 35 K/ps, at the stated density. Of several coolings of each, the amorphous one of lowest energy was annealed by the learned potential PET-MAD. The amorphous ones were 5 from NEP89. VASP, in r²SCAN+rVV10 without spin, then relaxed each glass's atoms at 0 K. Springs hindered gas molecules from forming while it was hot. The density is an input. So fast a quench leaves far more dangling bonds than a real film has, and the composition may really crystallise or unmix.", "remarks": ["Some of these results are doubtful; see the notes after them."], "cell": "Number 2 of 3. One cell's values scatter about the glass's.", "atoms_in_the_cell": {"C": 79, "H": 70}, "structure": {"method": "A learned potential's quench, last relaxed in r²SCAN+rVV10 by our DFT code.", "cubic_cell_side_angstrom": 10.397, "positions_angstrom": {"C": [[1.93, 9.05, 8.22], [5.55, 2.97, 8.6], [5.62, 5.74, 0.77], [2.86, 10.24, 8.31], [7.19, 4.45, 4.51], [0.49, 10.17, 9.8], [6.29, 1.93, 8.17], [7.47, 10.2, 8.96], [9.65, 1.96, 5.48], [2.27, 4.33, 9.27], [2.04, 5.3, 0.98], [9.55, 7.54, 4.06], [8.0, 6.06, 0.3], [1.22, 2.06, 2.9], [7.87, 7.32, 0.95], [2.26, 5.64, 9.91], [2.43, 8.18, 7.2], [5.55, 9.14, 5.32], [0.08, 7.02, 3.03], [3.17, 7.37, 1.39], [6.47, 9.29, 1.5], [8.37, 5.06, 4.04], [3.98, 7.45, 4.56], [6.65, 7.99, 1.04], [5.53, 2.61, 4.5], [8.41, 0.41, 9.7], [4.07, 9.4, 0.77], [1.87, 6.43, 5.54], [6.65, 3.27, 3.9], [2.12, 2.18, 4.15], [2.69, 2.05, 9.38], [4.12, 9.72, 7.62], [2.13, 3.79, 1.22], [5.13, 2.93, 5.75], [2.25, 3.26, 10.1], [6.06, 9.99, 6.27], [6.75, 6.22, 6.17], [7.61, 8.78, 8.52], [6.9, 5.27, 0.19], [5.29, 10.09, 1.43], [5.65, 4.07, 6.44], [6.16, 0.53, 8.61], [6.64, 1.82, 1.7], [9.51, 10.12, 0.06], [1.41, 7.79, 2.87], [5.48, 7.24, 0.46], [9.28, 10.04, 4.73], [7.89, 6.99, 5.68], [10.3, 1.68, 6.84], [2.67, 0.83, 4.61], [2.15, 6.41, 3.21], [9.32, 5.61, 10.14], [2.57, 9.66, 1.22], [2.83, 6.71, 4.51], [6.46, 5.01, 5.67], [0.78, 9.03, 8.9], [4.24, 7.92, 0.87], [7.24, 2.8, 2.71], [2.62, 0.73, 9.54], [5.57, 4.17, 7.81], [8.38, 6.58, 4.31], [1.02, 3.43, 2.26], [5.35, 1.04, 1.72], [9.04, 8.96, 3.73], [9.2, 5.01, 8.74], [9.2, 4.27, 3.15], [9.82, 0.84, 4.47], [8.5, 3.29, 2.4], [1.69, 7.09, 6.72], [5.41, 10.22, 7.5], [0.86, 5.45, 5.01], [1.77, 0.17, 0.23], [0.23, 4.44, 2.86], [1.98, 8.25, 1.51], [0.79, 5.72, 3.48], [0.05, 1.07, 3.12], [3.69, 8.68, 6.75], [4.42, 8.35, 5.58], [2.92, 6.05, 1.97]], "H": [[1.58, 2.64, 4.97], [5.65, 5.59, 1.86], [9.57, 0.2, 1.03], [7.0, 0.11, 6.08], [8.72, 6.89, 6.41], [4.55, 7.51, 3.64], [1.88, 1.55, 2.2], [9.77, 4.86, 0.4], [10.04, 2.46, 7.56], [7.6, 6.89, 3.59], [1.02, 5.59, 1.18], [6.04, 9.03, 4.36], [2.47, 4.22, 8.21], [8.31, 8.23, 9.14], [5.54, 0.51, 9.51], [1.86, 0.13, 4.83], [8.75, 7.83, 1.29], [10.19, 4.78, 8.33], [4.39, 2.33, 6.26], [8.69, 5.7, 8.06], [7.95, 8.9, 3.59], [8.99, 2.93, 1.51], [10.01, 2.9, 5.07], [0.42, 0.66, 9.15], [6.24, 6.57, 7.06], [9.24, 9.08, 0.23], [1.55, 8.54, 3.65], [1.26, 7.99, 0.72], [8.3, 1.48, 9.88], [10.31, 5.49, 5.54], [9.42, 9.25, 2.76], [2.61, 10.2, 2.17], [8.87, 9.87, 5.72], [5.1, 1.76, 3.98], [3.81, 5.48, 2.22], [7.67, 8.05, 5.66], [1.51, 6.33, 9.52], [7.99, 8.76, 7.5], [3.11, 3.53, 1.66], [3.1, 2.35, 8.41], [10.12, 7.62, 4.99], [2.95, 2.86, 3.92], [10.0, 6.47, 10.12], [4.42, 1.61, 1.67], [2.5, 0.5, 7.5], [3.22, 6.14, 9.71], [6.57, 2.43, 0.78], [0.42, 0.1, 2.78], [3.32, 0.38, 3.86], [0.99, 1.65, 6.76], [1.26, 4.44, 5.13], [4.78, 5.17, 0.37], [4.17, 9.7, 10.12], [6.93, 2.09, 7.3], [6.97, 4.28, 10.15], [5.78, 5.11, 8.31], [7.45, 1.12, 1.46], [9.98, 6.85, 2.08], [1.41, 1.04, 0.78], [3.27, 0.94, 5.51], [8.57, 2.11, 5.63], [0.06, 8.22, 8.79], [5.55, 7.33, 9.76], [5.01, 2.91, 9.54], [7.36, 9.77, 1.88], [6.66, 8.25, 8.51], [8.62, 4.09, 8.74], [0.8, 6.83, 7.28], [9.96, 0.73, 7.24], [9.66, 1.34, 2.42]]}}, "density": {"method": "It's an input.", "g_per_cm3": 1.51}, "pressure": {"method": "The static pressure at that density, in r²SCAN+rVV10 by our DFT code.", "known_error": "It was within 1.5 GPa of VASP's in 19 films. It depends on the quench, and isn't a prediction of a deposited film's stress.", "gpa": 2.1}, "thermal_conductivity": {"method": "Calculated by the harmonic theory of Allen and Feldman, in r²SCAN+rVV10 without spin, by our plane-wave PAW DFT code. That relaxed the cell's atoms again at its volume, to 0.003 eV/Å, and found its force constants by perturbation theory, at 500 eV and the k-point (¼, ¼, ¼). They were interpolated to 4×4×4 wavevectors. The long-ranged forces of the Born charges are left out in this cell, where the filled and empty levels at that k-point, which may be a defect's, lie within 0.5 eV, and the levels there are smeared by 0.05 eV. A mode's diffusivity sums its couplings to the others by the heat flux, and we gave that sum's delta function a Gaussian's standard deviation of 2.4 meV, which is four spacings of the lower half of the modes. The modes have Bose–Einstein statistics, and the structure is frozen at every temperature. Anharmonicity, the long free paths of sound waves, any electrons' heat and a film's interfaces are left out.", "known_error": "It failed its check, and can read far too low. For 17 films of silicon nitride, silicon and carbon at room temperature, it gave a median 0.7 of the measured value, and 0.4 to 1.0 for eight in ten. It told them apart no better than one constant does. Hydrogenated silicon came out at a third of the measured value, and a bulk diamond-like carbon at under a tenth. Three carbon films read 0.8 to 1.5 at room temperature, and 0.4 to 0.9 at 100 K.", "at_300_k_w_per_m_k": 0.677, "along_x_y_and_z_at_300_k_w_per_m_k": [0.654, 0.83, 0.547], "by_temperature_w_per_m_k": {"100 K": 0.295, "150 K": 0.427, "200 K": 0.529, "250 K": 0.611, "300 K": 0.677, "400 K": 0.777, "500 K": 0.845, "600 K": 0.892}}, "notes_on_the_results": {"remarks": ["1 of the 6 melts ended with crystallites or stacked layers, and is left out.", "At this density 2 of the 6 melts ended with a large hole, or with no network that runs through the cell in all three directions, and are left out.", "The cells together hold free molecules, which a real film might lose: 1 CH4."]}, "run_times": ["r²SCAN+rVV10 relaxation, perturbation theory and Allen–Feldman sums in our DFT code (149 atoms): 746 s on 16 vCPUs (AMD EPYC)."]}